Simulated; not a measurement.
{"formula": "NpNbO4", "space_group": "C2/c", "property": "effective masses", "method": {"name": "r²SCAN without spin–orbit coupling or phonons, as the bare bands' conductivity masses, averaged over each edge's carriers at 300 K", "program": "The DFT code and BoltzTraP2 26.3.1"}, "notes": ["A carrier's mass is the harmonic mean over directions.", "The distance to the next band is the least at one k-point, among the states within 0.1 eV of the edge.", "The moments are held in their order, which a real crystal may have lost at 300 K. Another order, even of nearly the same energy, can halve or double a heavy mass.", "Values are capped at 50 mₑ. A heavier mass is only rough, and the interpolation's noise can make it far too light.", "In reality an actinide's 5f bands are much changed by spin–orbit coupling and by correlation, which are left out, so the figures for any edge that is made of them are only a rough guide.", "The remaining notes are on the crystal's structure and ground state.", "A partly filled 5f shell has several states in r²SCAN, and a calculation can end in one that is up to 0.1 eV per atom above the lowest, with another gap and another ranking of the magnetic orders.", "The ground state's moments on neptunium are the spins alone, without the orbital moments that spin–orbit coupling brings. The real moments on neptunium, and their order, may be quite different, or they may vanish.", "r²SCAN puts the filled 5f levels of neptunium too high and the empty ones too low, so the real gap may be much wider than r²SCAN's, as it was by 1.5 to 2 eV in our tests of three dioxides.", "With spin–orbit coupling a gap in r²SCAN is usually too narrow, so it needn't be nearer the real one than the gap without.", "r²SCAN can choose the wrong magnetic order, or give one to a crystal that really has none."], "caution": "Some of these results are doubtful; see the notes after them.", "values": {"electron_mass_mₑ": 2.6, "electron_masses_by_direction_mₑ": {"at 18° from c": 1.3, "at 18° from the normal to the bc plane": 4.2, "along b": 7.2}, "electron_density_of_states_mass_mₑ": 4.5, "effective_density_of_conduction_states_at_300_K_per_cm3": 2.4e+20, "distance_to_the_next_conduction_band_of_its_spin_eV": 0.08, "hole_mass_mₑ": 14, "hole_masses_by_direction_mₑ": {"at 9° from a": 7.0, "at 9° from the normal to the ab plane": 14, "along b": "over 50"}, "hole_density_of_states_mass_mₑ": 15, "effective_density_of_valence_states_at_300_K_per_cm3": 1.5e+21, "distance_to_the_next_valence_band_of_its_spin_eV": 0.0}, "structure": {"cell": {"a": 7.194, "b": 11.318, "c": 5.152, "beta": 130.41}, "sites": [["Np", "4e", 0, 0.1324, 0.25], ["Nb", "4e", 0, 0.6007, 0.25], ["O", "8f", 0.1503, 0.2928, 0.6593], ["O", "8f", 0.237, 0.468, 0.1983]], "relaxed_in": "r²SCAN", "starting_structure": "a calculated one, made by putting other elements into a structure from the Materials Project or the Crystallography Open Database and relaxing it with the learned potential PET-OMat"}, "ground_state": {"method": "r²SCAN", "program": "dft", "energy_above_hull_meV_per_atom": 0, "magnetic_order": "antiferromagnetic"}, "notes_on_the_results": {"notes": ["Holes: 7.05 mₑ at 9° from a, 13.8 at 9° from the normal to the ab plane and 2100 along b, with a harmonic mean of 14.0. Their density-of-states mass, with all bands and valleys, is 15.1 mₑ. At the edge's own wavevector, the next band of its spin lies 0.15 eV lower. Among the states within 0.1 eV of the edge, that vertical distance falls to zero.", "The gap of these bands, 0.76 eV, is well under HSE06's, 1.74, so their edges may be other states than the real ones, or have other shapes.", "The magnetic cell is twice as large as the crystal's primitive cell. That folds the bands, so the next band can be the same one, brought from another wavevector."], "on_the_method": {"known_error": "We have no test on magnets or on bands as narrow as its holes', whose masses depend strongly on the functional, and whose real carriers often hop as small polarons."}}, "run_times": {"this_property": ["r²SCAN single point with band energies, 7 runs (24 atoms, 128 k-points, spin-polarised): from 92 s (bands at 2 k-points) to 5.2 min (bands at 320 k-points) on 16 vCPUs (Intel Xeon), summing to 20 min.", "BoltzTraP2, band interpolation and Boltzmann transport (24 atoms, 26 bands, 588 irreducible k-points): 39 s on 4 vCPUs (AMD EPYC).", "Together these used 5.5 vCPU-hours."]}}